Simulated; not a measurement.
{"series": "Core levels after adsorption of the compounds MF3 on amorphous Al₂O₃ with 7.2 F per nm²", "what_changes": "the central atom M", "about": "These values are gathered from the members' own records, and the series may have further members that aren't given here. A pair of members is compared in the methods that have both. The methods disagree on it if two put it in opposite orders, each by more than any stated margin, and it's otherwise too close to tell if one is within that margin. Signs are counted likewise. A percentage is null where the mean size is within the margin. Agreement between methods doesn't show that they're right.", "quantities": [{"quantity": "shift of the named atom's line from the free molecule's, in eV", "methods_and_checks": ["Plane-wave PAW DFT in VASP 6.6.1, as the difference of total energies with and without a core hole, corrected on a surface for the hole's periodic images. Each functional takes the same structure, which r²SCAN+rVV10 in our DFT code relaxed, mostly from a learned potential's proposal. Each element's binding energies are tied to one measured line, so the functionals' agreement on their size shows little, and it's their changes between members that test them. The runs have a frozen core, and on our test molecules r²SCAN's 2p shifts of Al, Si, P and S were on average 6 to 7% larger than all-electron PySCF's, by up to 0.6 eV, and some metals' were off by as large a share or more. A small shift whose initial- and final-state parts nearly cancel can be off by a larger one. A member with unlike atoms of an element gives the sort that its note names. Unless the quantity names an element, that atom can be of another element from one member to the next, as the one that binds comes first. Outside metals each face has its own zero, its vacuum level, so a change of binding energy between faces includes that of their potentials, and spectra wouldn't show it as it stands. Members can differ in their site and coverage, and their own records have the known errors."], "members": [{"member": "BF3", "note": "1s of B in BF3, bonded to 3 F, and to O of the surface; counted from free BF3's B bonded to 3 F; its sort is unchecked against measurements", "r²SCAN": -1.7, "HSE06": -1.71, "PBEsol": -1.73}, {"member": "NF3", "note": "1s of F in NF3, bonded to Al of the surface; counted from free NF3's F bonded to N; its own record has a doubt; its sort is unchecked against measurements. Its energy was slow to settle, probably as electrons drifted into a level that the hole pulls down, so every functional's value may include some or all of that transfer. Its values, but for PBEsol's, are from a second start, which stops sooner, with less transfer of electrons, and where a transfer is real the first may be the better.", "HSE06": -2.01, "PBEsol": -2.14}, {"member": "ClF3", "note": "1s of F in ClF3, bonded to Al of the surface; counted from free ClF3's F bonded to Cl (the one at 692.36 eV in r²SCAN, 1.71 Å from its heavy neighbour); its own record has a doubt; its sort is unchecked against measurements", "r²SCAN": -0.4, "HSE06": -0.36, "PBEsol": -0.49}]}, {"quantity": "F 1s binding energy from the clean face's vacuum level, in eV", "methods_and_checks": ["Plane-wave PAW DFT in VASP 6.6.1, as the difference of total energies with and without a core hole, corrected on a surface for the hole's periodic images. Each functional takes the same structure, which r²SCAN+rVV10 in our DFT code relaxed, mostly from a learned potential's proposal. Each element's binding energies are tied to one measured line, so the functionals' agreement on their size shows little, and it's their changes between members that test them. The runs have a frozen core, and on our test molecules r²SCAN's 2p shifts of Al, Si, P and S were on average 6 to 7% larger than all-electron PySCF's, by up to 0.6 eV, and some metals' were off by as large a share or more. A small shift whose initial- and final-state parts nearly cancel can be off by a larger one. A member with unlike atoms of an element gives the sort that its note names. Unless the quantity names an element, that atom can be of another element from one member to the next, as the one that binds comes first. Outside metals each face has its own zero, its vacuum level, so a change of binding energy between faces includes that of their potentials, and spectra wouldn't show it as it stands. Members can differ in their site and coverage, and their own records have the known errors."], "members": [{"member": "BF3", "note": "1s of F in BF3, bonded to B, and to Al of the surface; its sort is unchecked against measurements", "r²SCAN": 693.52, "HSE06": 693.46, "PBEsol": 693.4}, {"member": "NF3", "note": "1s of F in NF3, bonded to Al of the surface; its own record has a doubt; its sort is unchecked against measurements. Its energy was slow to settle, probably as electrons drifted into a level that the hole pulls down, so every functional's value may include some or all of that transfer. Its values, but for PBEsol's, are from a second start, which stops sooner, with less transfer of electrons, and where a transfer is real the first may be the better.", "HSE06": 692.84, "PBEsol": 692.63}, {"member": "ClF3", "note": "1s of F in ClF3, bonded to Al of the surface; its own record has a doubt; its sort is unchecked against measurements", "r²SCAN": 691.96, "HSE06": 691.88, "PBEsol": 691.96}]}, {"quantity": "shift from the substrate's own line, of a surface atom that the species has changed, in eV", "methods_and_checks": ["Plane-wave PAW DFT in VASP 6.6.1, as the difference of total energies with and without a core hole, corrected on a surface for the hole's periodic images. Each functional takes the same structure, which r²SCAN+rVV10 in our DFT code relaxed, mostly from a learned potential's proposal. Each element's binding energies are tied to one measured line, so the functionals' agreement on their size shows little, and it's their changes between members that test them. The runs have a frozen core, and on our test molecules r²SCAN's 2p shifts of Al, Si, P and S were on average 6 to 7% larger than all-electron PySCF's, by up to 0.6 eV, and some metals' were off by as large a share or more. A small shift whose initial- and final-state parts nearly cancel can be off by a larger one. A member with unlike atoms of an element gives the sort that its note names. Unless the quantity names an element, that atom can be of another element from one member to the next, as the one that binds comes first. Outside metals each face has its own zero, its vacuum level, so a change of binding energy between faces includes that of their potentials, and spectra wouldn't show it as it stands. Members can differ in their site and coverage, and their own records have the known errors."], "members": [{"member": "BF3", "note": "2p3/2 of surface Al bonded to 2 F and O, and to F of the species; its sort is unchecked against measurements", "r²SCAN": 0.13, "HSE06": 0.15, "PBEsol": 0.15}, {"member": "NF3", "note": "2p3/2 of surface Al bonded to 4 O and F, and to F of the species; its own record has a doubt; its sort is unchecked against measurements", "r²SCAN": 0.89, "HSE06": 0.89, "PBEsol": 0.81}, {"member": "ClF3", "note": "2p3/2 of surface Al bonded to F and 4 O, and to F of the species; its own record has a doubt; its sort is unchecked against measurements", "r²SCAN": 0.62, "HSE06": 0.59, "PBEsol": 0.57}], "agreement": {"margin": 0.1, "all methods": {"on_each_member's_sign": {"agree": 3, "disagree": 0}, "on_each_pair's_order": {"agree": 3, "disagree": 0}}, "HSE06 against r²SCAN": {"on_each_member's_sign": {"agree": 3, "disagree": 0}, "on_each_pair's_order": {"agree": 3, "disagree": 0}, "mean_difference": -0.00333, "mean_absolute_difference_as_percent_of_the_mean_size": 3.0, "mean_absolute_difference_in_changes_between_members_as_percent_of_their_mean_size": 6.6}, "PBEsol against r²SCAN": {"on_each_member's_sign": {"agree": 3, "disagree": 0}, "on_each_pair's_order": {"agree": 3, "disagree": 0}, "mean_difference": -0.0367, "mean_absolute_difference_as_percent_of_the_mean_size": 9.1, "mean_absolute_difference_in_changes_between_members_as_percent_of_their_mean_size": 13.2}}}]}